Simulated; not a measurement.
{"formula": "Ca3GeS4", "space_group": "Pmm2", "property": "Bader charges", "method": {"name": "r²SCAN, with Bader's analysis of the density", "program": "our DFT code", "known_error": "In our tests on over 100 crystals, our DFT code's and VASP's mean charges of an element differed by 0.01 e in the median, and by about 0.3 e at most, in perchlorates, where our DFT code's match a calculation with all the electrons."}, "notes": ["Sites are numbered by element in the order of the structure's list, and are given only where an element's atoms differ by 0.05 e or more.", "A Bader charge is not an oxidation state: in a salt it's usually smaller, and in an alloy it also counts how the atoms share the space.", "Our own script averages the atoms' charges, and gives any maximum of the density on a bond between two like atoms of a non-metal or metalloid to those atoms.", "The remaining notes are on the crystal's structure and ground state.", "The gap in r²SCAN is typically 20 to 30% too narrow, by our tests."], "values": {"mean_charges_e": {"Ca": 1.52, "Ge": 0.87, "S": -1.35}, "charges_of_unlike_sites_e": {"S1": -1.52, "S2": -1.07, "S3": -1.42}, "mean_basin_volumes_Å3": {"Ca": 13.2, "Ge": 18.6, "S": 30.8}}, "structure": {"cell": {"a": 3.962, "b": 11.329, "c": 4.04}, "sites": [["Ca", "1a", 0, 0, 0], ["Ca", "2h", 0.5, 0.2525, 0.4954], ["Ge", "1b", 0, 0.5, 0.0275], ["S", "1c", 0.5, 0, 0.4998], ["S", "1d", 0.5, 0.5, 0.415], ["S", "2g", 0, 0.2529, 0.9978]], "relaxed_in": "r²SCAN", "starting_structure": "a calculated one from the Open Quantum Materials Database"}, "ground_state": {"method": "r²SCAN", "program": "our DFT code", "energy_above_hull_meV_per_atom": 61, "magnetic_order": "none"}, "run_times": {"this_property": ["Our DFT code, r²SCAN single point with Bader charges (8 atoms, 200 k-points): 15 s on 4 vCPUs (AMD EPYC)."]}}